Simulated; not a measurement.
{"formula": "MoSeS", "space_group": "R3m", "property": "point defect", "of": {"defect": "F on Se's site"}, "method": {"name": "r²SCAN+rVV10 supercell at one k-point, searched from several starting structures in PBEsol, corrected for its size, and set against HSE06's band edges", "program": "VASP 6.6.1, with our DFT code for the band edges and the permittivity, and pydefect 0.10.1 for the correction", "known_error": "Twenty donors' levels were 0.15 eV from measured ones on average, but the seven deeper than 0.1 eV were 0.4 off and the worst 1.4; formation energies were 0.5 eV off for Schottky and Frenkel pairs, nearly all in halides, and a like calculation of neutral oxygen vacancies was 0.8 eV off."}, "notes": ["Charges from +1 to −1 were calculated, in a supercell of 48 atoms whose images lie 9.8 Å apart. There, at one mean-value k-point, away from Γ, VASP relaxed nine defect structures with PBEsol, and then, with r²SCAN+rVV10, the best at each charge that the defect held. A relaxation stops, often at its first step in the second functional, once it is predicted to gain under 4 meV more in the first or 8 meV in the second, and that gain is counted. One that runs out of steps may have up to 50 meV left. The size correction (after Kumagai and Oba) uses a static permittivity of 6.6 to 16.0 by axis.", "F₂ is taken as no richer than at 1000 K and 1 bar, and all else is at 0 K.", "Only the nearest neighbours are listed, so longer bonds may be left out."], "caution": "The crystal's structure or ground state is in some doubt; see the notes after the results.", "values": {"host_band_gap_eV": 1.37, "stable_charges": [1, 0, -1], "transition_levels": [{"charges": "+1/0", "above_valence_band_eV": 0.66, "below_conduction_band_eV": 0.71}, {"charges": "0/-1", "above_valence_band_eV": 1.17, "below_conduction_band_eV": 0.2}], "formation_energy_with_fermi_level_at_valence_band_top_eV": {"+1": 0.7, "0": 1.35, "-1": 2.53}, "formation_energy_with_fermi_level_in_mid_gap_eV": 1.35, "growth_for_these_energies": {"favours_the_defect": "most", "chemical_potentials_from_elements_at_0_K_eV": {"F": -3.47, "Se": -1.13}, "in_equilibrium_with": ["the phases into which the crystal would decompose, in its place", "elemental Mo", "solid MoS₂ from the Materials Project", "solid MoF₃ from the Materials Project"]}, "unpaired_electrons": {"+1": 0, "0": 1, "-1": 0}, "capture_of_a_carrier": {"charge_before": 1, "captures": "electron", "zero_phonon_line_eV": 0.71, "relaxation_energy_eV": 0.25, "mean_phonon_energy_meV": 23, "huang_rhys_factor": 10.7, "classical_barrier_to_nonradiative_capture_eV": 0.22, "emission_peak_if_radiative_eV": 0.47, "emission_width_at_300_K_eV": 0.27}}, "structure": {"cell": {"a": 3.24, "c": 19.014}, "sites": [["Mo", "3a", 0, 0, 0], ["Se", "3a", 0, 0, 0.4223], ["S", "3a", 0, 0, 0.2534]], "relaxed_in": "r²SCAN+rVV10", "starting_structure": "a calculated one from the Open Quantum Materials Database"}, "ground_state": {"method": "r²SCAN+rVV10", "program": "our DFT code", "energy_above_hull_meV_per_atom": 7, "magnetic_order": "none"}, "notes_on_the_results": {"notes": ["Aligned by the mean electrostatic potential, HSE06's valence-band top lies 0.24 eV below r²SCAN+rVV10's, and its conduction-band bottom 0.19 eV above r²SCAN+rVV10's, whose gap is 0.94 eV with the supercell's settings. Unless it is said below, a deep level stays put while those edges move, so its depth changes by that edge's shift.", "At a charge of +1, it has 3 Mo at 2.21 Å, where Se had 3 Mo at 2.52 Å, and lies 0.5 Å off the site. At a charge of 0, with one unpaired electron and 66% of the atoms' spin on one Mo, it has 3 Mo at 2.16 to 2.64 Å, where Se had 3 Mo at 2.52 Å, and lies 0.5 Å off the site. At a charge of −1, it has 2 Mo at 2.17 Å, where Se had 3 Mo at 2.52 Å (of which 1 Mo is now 2.92 Å away), and lies 0.5 Å off the site.", "These energies put the crystal 7 meV per atom above its competing phases of other formulas, which is within the functional's error, so it is taken as level with them, which narrows the chemical potentials' range or fixes them.", "At a charge of +1 the defect can capture an electron from the conduction-band bottom, which frees 0.71 eV. The atoms then move, by 2.4 amu^½ Å in mass-weighted distance, and give 0.25 eV to phonons, so the emission peaks at 0.47 eV. By the forces that set off that motion, the phonons' mean energy is 23 meV, and so the Huang–Rhys factor is 11. That makes the band 0.18 eV wide at half its height in the cold, and 0.27 eV at 300 K. The two states' parabolas cross 0.22 eV up, which is the classical barrier to capture without light. Any error in HSE06's gap passes into these energies. Stiff modes rule the phonons' mean energy, so the Huang–Rhys factor is a lower bound. In our tests in GaN, this method's emission peaks were 0.15 to 0.9 eV too low.", "The remaining notes are on the crystal's structure and ground state.", "At its size, the gap in r²SCAN+rVV10 is typically 20 to 40% too narrow, by our tests, and can be under half the real one."]}, "run_times": {"this_property": ["Our DFT code, r²SCAN single point, 2 runs (3 atoms): 4 s (196 k-points) and 4 s (722 k-points) on 4 vCPUs (AMD EPYC).", "Our DFT code, r²SCAN single point with band energies, 3 runs (3 atoms): from 3 s (196 k-points, bands at 37 k-points) to 7 s (432 k-points, bands at 4 k-points) on 4 vCPUs (AMD EPYC), summing to 15 s.", "Our DFT code, HSE06 single point with band energies (3 atoms, 432 k-points, bands at 3 k-points): 31 s on 16 vCPUs (AMD EPYC).", "Our DFT code, r²SCAN DFPT Γ-point phonons, permittivity and Born charges with their ground state (3 atoms, 338 k-points, further k-points of its own for the field's response): 37 s on 4 vCPUs (AMD EPYC).", "pydefect, finite-size charge corrections, 12 runs: 2 to 3 s each on 4 vCPUs, summing to 31 s.", "Its runs, timed or not, include those on the perfect crystal, and any on an element, but not those behind its hull of competing phases."]}}